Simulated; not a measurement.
{"formula": "Bi2Te3", "space_group": "R-3m", "property": "relaxed structure and ground state", "method": {"name": "HSEsol", "program": "dft", "in_general": "The crystal is relaxed with density functional theory in a plane-wave PAW code, using HSEsol, a hybrid of PBEsol with a quarter of exact exchange at short range, with spin. DFT starts from a learned potential's guess (PET-MAD or PET-OMat) where that lies near the starting structure, and from the starting structure too where the guess goes far. A few collinear magnetic orders are tried wherever a moment survives, and the relaxation keeps the starting symmetry unless such an order lowers it. All this is at 0 K, for perfectly ordered crystals, without zero-point energy, spin–orbit coupling, a Hubbard U or long-range dispersion forces. Here r²SCAN relaxes each crystal first and searches its magnetic orders. HSEsol then relaxes it again on a coarser k-mesh, and its energy is corrected to the usual mesh by the change that r²SCAN shows between the two. In HSE06, where we tested it, that leaves an error of about 2 meV per atom in an insulator, and up to 20 in a metal. Where both functionals give a crystal no moments and a gap of over 0.15 eV, and r²SCAN shows that the coarser mesh displaces its structure, that is corrected in the same way.", "caveats": ["Spin–orbit coupling, which is left out, may narrow or close this gap. In our tests on 266 insulators with bismuth, pooled over methods from PBE and r²SCAN to hybrids and G₀W₀, it took 0.45 eV off the gap in the median, and up to 1.7.", "HSEsol keeps HSE06's screening length, which HSE06's authors chose partly by its agreement with 13 solids' measured band gaps, and this crystal may have been among them."]}, "values": {"volume_Å3_per_atom": 33.85, "density_g_per_cm3": 7.86, "formation_energy_eV_per_atom": -0.251, "band_gap_eV": 0.74, "least_direct_gap_eV": 0.74, "magnetic_order": "none"}, "structure": {"cell": {"a": 4.351, "c": 30.964}, "sites": [["Bi", "6c", 0, 0, 0.3984], ["Te", "3a", 0, 0, 0], ["Te", "6c", 0, 0, 0.2133]], "relaxed_in": "HSEsol", "starting_structure": "a measured one from the Crystallography Open Database", "before_relaxation": {"space_group": "R-3m", "cell": {"a": 4.395, "c": 30.44}, "sites": [["Bi", "6c", 0, 0, 0.4005], ["Te", "3a", 0, 0, 0], ["Te", "6c", 0, 0, 0.2097]]}}, "measured": ["Measured at an unlisted temperature: a = 4.395 Å and c = 30.440 Å (Feutelais et al., Materials Research Bulletin, 1993; COD 9012064). The relaxed volume is 0.3% smaller. In the measured cell, the relaxed fractional coordinates put every atom within 0.11 Å of its measured place."], "notes_on_the_results": {"notes": ["Relaxed Bi₂Te₃: space group R-3m, 5 atoms in the primitive cell, 33.85 Å³ per atom, 7.86 g/cm³", "Neighbours: Bi has 6 Te (3 at 3.03 and 3 at 3.22 Å) [BiTe₆ octahedron, angles 85 to 92°]. Te1 has 6 Bi at 3.22 Å. Te2 has 3 Bi at 3.03 Å.", "The strongest bonds, judged by their lengths, form layers, and the shortest contact between those is Te–Te at 3.83 Å.", "DFT ends in this structure both from the starting structure and from a learned potential's guess.", "Formation energy: −0.251 eV per atom, from rhombohedral Bi (space group R-3m) and trigonal Te (space group P3_121).", "Magnetism: no moments.", "r²SCAN had relaxed the crystal to 36.55 Å³ per atom.", "Band gap (HSEsol): 0.74 eV, direct, at Γ. Spin–orbit coupling, which is left out, may narrow or close this gap. In our tests on 266 insulators with bismuth, pooled over methods from PBE and r²SCAN to hybrids and G₀W₀, it took 0.45 eV off the gap in the median, and up to 1.7. On this structure r²SCAN's gap is 0.67 eV, and direct."]}, "run_times": {"this_calculation": ["r²SCAN single point, 4 runs (5 atoms): from 2 s (50 k-points) to 12 s (50 k-points, spin-polarised) on 4 vCPUs (Intel Xeon), summing to 33 s.", "r²SCAN relaxation, 4 runs (5 atoms): from 12 s (50 k-points, 6 steps) to 49 s (121 k-points, 11 steps) on 4 vCPUs (Intel Xeon), summing to 2.6 min.", "HSEsol relaxation (5 atoms, 50 k-points, 8 steps): 2.4 min on 16 vCPUs (Intel Xeon).", "r²SCAN single point with band energies, 2 runs (5 atoms, 144 k-points): 9 s (bands at 94 k-points) and 13 s (bands at 23 k-points) on 4 vCPUs (Intel Xeon).", "HSEsol single point with band energies (5 atoms, 100 k-points, bands at 5 k-points): 45 s on 16 vCPUs (Intel Xeon).", "Together these used 64 vCPU-minutes."]}}